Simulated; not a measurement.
{"property": "formation energy and charge levels of a defect in a 2D semiconductor or insulator", "host": "monolayer MoSe₂ (2H)", "formula": "MoSe2", "defect": "vanadium (V) on a site of Mo beside an adatom of H", "symbol": "V_Mo–H_ad", "series": ["Atoms on a site of Mo, beside an adatom of H, in monolayer MoSe₂, with what is put in changing", "Monolayers with V on the site of a cation beside H as an adatom, with the host changing"], "method": "Plane-wave PAW DFT in our DFT code, on a free-standing monolayer that repeats only in its plane, with no symmetry and no vibrations. r²SCAN+rVV10 made 136 rough relaxations in a cell of 48 sites at one k-point, from different sites, remade bonds, random moves and net spins, and from the lowest neutral shapes among 120 relaxations in the learned potential PET-MAD and in another. r²SCAN+rVV10 relaxed the lowest few at each charge in the main cell of 108 sites at Γ, and HSE06, which has no dispersion here, relaxed the lowest few of those, and each charge's shape at the next. r²SCAN+rVV10 also tried HSE06's lowest. rev-vdW-DF2 relaxed only r²SCAN+rVV10's lowest, or failing that HSE06's. Each of these three functionals has its own lattice, which is held. Forces were brought under 0.025 eV/Å. The charges from −2 to +2 were tried. The screened hybrid is a single point on HSE06's structure. It is r²SCAN with a share of exact exchange that follows the sheet's calculated screening, from 6% at short range to 100% at long range. Spin–orbit coupling is only in the values that name it, which are single points with any moment along the normal. Each listed charge's lowest state in the main cell was tested by our DFT code's search for lower electronic states. A charged cell is corrected to a lone defect by our own form of the dielectric-slab correction (after Komsa and others, Phys. Rev. X 4, 031044), with r²SCAN+rVV10's static polarisabilities and the far atoms' potentials.", "lab_check_and_known_error": "This kind missed its lab check for levels, sites and ionisation energies, and passed it for the type of doping. The levels were measured by tunnelling in Mo and W dichalcogenides on substrates, while these sheets are free, and are themselves uncertain by 0.1 to 0.35 eV. With spin–orbit shifts added, HSE06's one-electron levels missed 21 measured depths by 0.30 eV on average (14% of the gap, against a mark of 10%), mostly by being shallower, and ordered 87% of clearly different pairs rightly. Its charge transition levels missed 12 by 0.29 eV (15%), the screened hybrid's by 0.27 (14%), and both ordered only 55% rightly. HSE06 had the measured type of doping in 24 of 26 cases, and the site, shape or spin in 10 of 14, some of them measured on thicker crystals, and two hosts' ionisation energies missed by 3% on average. Before doubtful measurements were set aside those were 25 of 29, 10 of 15 and, for three hosts, 6%. No formation energy was checked against a measurement. In r²SCAN+rVV10, and mostly in Mo and W dichalcogenides, a cell about twice as large moved formation energies and levels by 0.02 eV on average (under 1% of the mean energy or gap), though a shallow carrier's can move by 0.2. In that functional VASP repeated 49 formation energies to 0.02 eV on average (0.7% of their mean size), and 99 levels to under 0.01 eV (0.3% of the gap). In 59 cases from across this kind, a search with three times the starts found an HSE06 state that was over 0.1 eV lower (4% of a typical gap) at 10 of 195 charges, by up to 0.85 eV, though at none in a Mo or W dichalcogenide.", "definitions": "A defect counts as named while its guests stay near their sites and no other atom leaves its own by most of a bond. Other defects of the same atoms, such as swaps, weren't searched in full. Charge transition levels are thermodynamic, between the lowest shapes and spins found at each charge, and include the weakly screened energy of charging a sheet in vacuum. Of the band gaps, only the screened hybrid's and G₀W₀'s have that energy too, so a level just beyond another method's edge (a negative depth) can be inside a free sheet's gap. The screened hybrid's depths can be a few tenths of an eV too large, as its gap is mostly wider than G₀W₀'s and lacks spin–orbit coupling. A substrate or a dielectric would narrow the gap, and make donors and acceptors shallower. A carrier spreads over the cell if its mean weight on the outer half of the atoms is over 60% of that on all. A charge that is only such a carrier isn't counted, and a method that doesn't hold a charge has no value for its levels. A defect that is positive at mid-gap acts as a donor, and one that is negative as an acceptor, while a neutral one may still be a deep trap. There two charges are given where a level lies within 0.1 eV, and a neutral defect's spread carrier counts as given up. The screening length is 2π times the in-plane polarisability. One-electron levels are Kohn–Sham eigenvalues above that method's valence band, aligned by the far atoms with no charge correction. They're among the ten bands on either side of the last filled one, less those that spread over the cell. Without spin or spin–orbit coupling each holds two electrons. HSE06's solid reservoirs have r²SCAN+rVV10's cells, which are scaled to its own minimum unless they hold layers, chains or molecules. In a limit that is rich in one of the host's elements, the monolayer sets the other's, and no further compound is considered. A method in which the monolayer is unstable against its elements has no such limits. Heights count from the bent sheet, and nearest atoms are in Å from the defect's middle, with z along the normal. Moments are Hirshfeld's. A small v is a vacancy.", "notes": ["HSE06 suits metals poorly, so its formation energies that rest on metallic vanadium are less sure, though the levels don't rest on that. In HSE06, r²SCAN+rVV10 and rev-vdW-DF2 that metal has a cohesion of about 3.5, 4.9 and 5.6 eV an atom.", "In HSE06 and r²SCAN+rVV10 neutral V_Mo–H_ad is metastable, since the same atoms are lower as another defect, which is described at the end. No barrier between them was calculated, and no other neutral value is of that form.", "In HSE06 the level to the charge +2 lies well inside the valence band, and isn't listed.", "In HSE06 the level to the charge -2 lies well inside the conduction band, and isn't listed.", "In the screened hybrid the charge +1 is stable over less than 0.15 eV, which is within the method's error."], "host_values": {"lattice_constants_Å": {"HSE06": [3.281], "r²SCAN+rVV10": [3.304], "rev-vdW-DF2": [3.304]}, "bonds_in_HSE06_Å": {"Mo–Se": [2.51]}, "band_gap_eV": {"HSE06": 1.98, "screened hybrid": 2.44, "r²SCAN+rVV10": 1.57, "rev-vdW-DF2": 1.49, "r²SCAN+rVV10 with spin–orbit coupling": 1.46, "G₀W₀ from r²SCAN, on HSE06's structure": 2.18}, "valence_band_from_the_vacuum_eV": {"HSE06": -5.72, "screened hybrid": -5.99, "r²SCAN+rVV10": -5.58, "rev-vdW-DF2": -5.53, "r²SCAN+rVV10 with spin–orbit coupling": -5.48}, "static_screening_length_in_r²SCAN+rVV10_Å": 49.5, "carriers_trapped_by_the_perfect_sheet": {"about": "In the same cells and methods, the sheet with no defect was searched for a pair of holes or of electrons that traps itself, from joined atoms and broken bonds, and in HSE06 for a single carrier, from a few distortions. A positive depth means that they are lower trapped than in the band, and a negative one that the state is metastable. No barrier to trapping was calculated, and none of this was checked against a measurement.", "states": [{"carriers": "an electron", "structure_in_HSE06": "No bond is made or broken. The largest moment is 0.53 μB, on Mo.", "transition": "(0/-1)", "below_the_conduction_band_eV": {"HSE06": -0.29, "screened hybrid": -0.07}}]}, "formation_energy_eV_per_formula_unit": {"HSE06": -2.31, "r²SCAN+rVV10": -2.05, "rev-vdW-DF2": -1.85}}, "formation_energy_when_neutral_eV": {"caution": "Some of these results are doubtful; see the notes after them.", "from non-magnetic bcc V, H₂ gas and bcc Mo": {"HSE06": 0.67, "r²SCAN+rVV10": 0.66, "rev-vdW-DF2": 0.72}, "on the two limits": "They are lower bounds, since a guest's own compounds with the host's elements may form first, which can raise them by several eV.", "Mo-rich, with V from non-magnetic bcc V and H from H₂ gas": {"HSE06": 0.67, "r²SCAN+rVV10": 0.66, "rev-vdW-DF2": 0.72}, "Se-rich, with V from non-magnetic bcc V and H from H₂ gas": {"HSE06": -1.64, "r²SCAN+rVV10": -1.39, "rev-vdW-DF2": -1.13}, "notes_on_the_results": {"caution": ["At the charge 0 the same atoms were 0.7 eV lower as another defect, in HSE06, which isn't counted."]}}, "energy_to_part_it_into_its_two_neutral_defects_eV": {"HSE06": 1.26, "r²SCAN+rVV10": 1.23, "rev-vdW-DF2": 1.25}, "charge_with_the_Fermi_level_at_mid_gap": {"HSE06": "0", "screened hybrid": "0", "r²SCAN+rVV10": "0", "rev-vdW-DF2": "0"}, "charges_stable_within_the_gap": {"HSE06": [0, -1], "screened hybrid": [1, 0, -1]}, "charge_transition_levels": [{"transition": "(+1/0)", "caution": "Some of these results are doubtful; see the notes after them.", "from_the_vacuum_eV": {"HSE06": -5.83, "screened hybrid": -5.88, "r²SCAN+rVV10": -5.82}, "above_the_valence_band_eV": {"HSE06": -0.11, "screened hybrid": 0.11, "r²SCAN+rVV10": -0.24}, "below_the_conduction_band_eV": {"HSE06": 2.08, "screened hybrid": 2.33, "r²SCAN+rVV10": 1.81}, "notes_on_the_results": {"caution": ["At the charge +1 the same atoms were 0.8 eV lower as another defect, in r²SCAN+rVV10's rough search, which isn't counted. At the charge 0 the same atoms were 0.7 eV lower as another defect, in HSE06, which isn't counted."]}}, {"transition": "(0/-1)", "caution": "Some of these results are doubtful; see the notes after them.", "from_the_vacuum_eV": {"HSE06": -4.15, "screened hybrid": -3.99, "r²SCAN+rVV10": -3.95, "rev-vdW-DF2": -3.78, "r²SCAN+rVV10 with spin–orbit coupling": -3.94}, "above_the_valence_band_eV": {"HSE06": 1.57, "screened hybrid": 1.99, "r²SCAN+rVV10": 1.63, "rev-vdW-DF2": 1.75, "r²SCAN+rVV10 with spin–orbit coupling": 1.54}, "below_the_conduction_band_eV": {"HSE06": 0.41, "screened hybrid": 0.44, "r²SCAN+rVV10": -0.06, "rev-vdW-DF2": -0.26, "r²SCAN+rVV10 with spin–orbit coupling": -0.08}, "notes_on_the_results": {"caution": ["At the charge 0 the same atoms were 0.7 eV lower as another defect, in HSE06, which isn't counted. At the charge -1 the same atoms were 0.6 eV lower as another defect, in r²SCAN+rVV10's rough search, which isn't counted."]}}], "agreement_of_the_methods": "HSE06, r²SCAN+rVV10 and rev-vdW-DF2 agree on the sign of the formation energy from the elements, and span 0.06 eV, or 8% of the largest. HSE06, screened hybrid, r²SCAN+rVV10 and rev-vdW-DF2 agree on its charge at mid-gap. From the vacuum, the 3 functionals' (+1/0) levels span 0.06 eV, or 3% of HSE06's gap. From the vacuum, the 4 functionals' (0/-1) levels span 0.37 eV, or 19% of HSE06's gap.", "states": [{"charge": 1, "method": "HSE06", "net_spin_μB": 1, "structure": "One V lies 0.13 Å sideways from a site of Mo, with 6 Se at 2.44 (×2), 2.46, 2.48 (×2) and 2.51 Å and 6 Mo at 3.16, 3.23 (×2), 3.36, 3.46 and 3.52 Å. One H lies 1.29 Å beyond the sheet's outer plane of atoms, in line with a site of Se along the normal, with 1 Se at 1.48 Å. The V and the H are 3.58 Å apart.", "largest_moments_μB": ["V 0.88", "Mo 0.26", "Mo 0.22", "Mo -0.15", "Mo -0.11", "Mo -0.06", "Mo -0.06"], "Bader_charges_e": ["V +1.29", "H -0.01"], "one_electron_levels_in_the_gap_eV": {"HSE06": ["1.49: up, empty, 44% on Mo, 33% on V, 22% on Se", "1.74: up, empty, 54% on Mo, 23% on Se, 23% on V", "1.90: up, empty, 62% on Mo, 25% on Se, 13% on V", "0.47: down, empty, 60% on Mo, 30% on Se, 10% on V"]}, "charge_correction_eV": 0.74, "nearest_atoms": ["V 0.91 0.50 0.03", "H -0.91 -0.50 2.95", "Se -0.82 -0.47 1.48", "Se -0.82 -0.46 -1.51", "Se 2.42 -0.45 -1.63", "Se 2.44 -0.46 1.67", "Se 0.80 2.36 -1.60", "Se 0.81 2.38 1.63", "Mo 4.08 0.49 0.01", "Mo 2.46 3.33 0.01", "Mo 2.41 -2.37 0.02", "Mo -0.85 3.36 0.01", "Mo -0.86 -2.47 0.02", "Mo -2.60 0.49 0.02", "Se -4.18 -0.48 1.69", "Se -2.52 -3.35 1.68", "Se -2.51 2.40 1.66", "Se 0.80 -3.35 1.68"], "next_states_found": [{"higher_by_eV": {"HSE06": 0.05}, "net_spin_μB": 1, "structure": "One V lies on a site of Mo, with 1 H at 1.77 Å, 6 Se at 2.47 (×3), 2.50 (×2) and 2.65 Å and 6 Mo at 3.27 (×2), 3.29 (×2) and 3.33 (×2) Å. One H lies 1.76 Å along the normal and 0.39 Å sideways from a site of Mo, with 1 Se at 1.65 Å and 1 V at 1.77 Å. The V and the H are 1.77 Å apart."}]}, {"charge": 0, "method": "HSE06", "net_spin_μB": 0, "structure": "One V lies on a site of Mo, with 1 H at 1.76 Å, 6 Se at 2.46 (×3), 2.51 (×2) and 2.63 Å and 6 Mo at 3.30 Å. One H lies 1.75 Å along the normal and 0.37 Å sideways from a site of Mo, with 1 Se at 1.66 Å and 1 V at 1.76 Å. The V and the H are 1.77 Å apart.", "Bader_charges_e": ["V +1.28", "H -0.07"], "one_electron_levels_in_the_gap_eV": {"HSE06": [], "r²SCAN+rVV10 with spin–orbit coupling": []}, "nearest_atoms": ["V 0.00 -0.18 0.07", "H 0.00 0.18 1.80", "Se 0.00 1.85 1.75", "Se -1.67 -1.16 1.67", "Se 1.67 -1.16 1.67", "Se 0.00 1.67 -1.54", "Se 1.60 -1.10 -1.56", "Se -1.59 -1.10 -1.56", "Mo 3.30 -0.18 0.04", "Mo -3.29 -0.18 0.04", "Mo 1.64 -3.05 0.03", "Mo -1.64 -3.04 0.03", "Mo 1.67 2.67 0.05", "Mo -1.66 2.67 0.05", "Se -3.31 1.71 1.69", "Se 3.31 1.71 1.69"], "next_states_found": [{"higher_by_eV": {"HSE06": 0.0}, "net_spin_μB": 0, "structure": "One V lies 0.10 Å sideways from a site of Mo, with 6 Se at 2.44 (×3), 2.45 (×2) and 2.49 Å and 6 Mo at 3.21 (×2), 3.29 (×2) and 3.44 (×2) Å. One H lies 1.29 Å beyond the sheet's outer plane of atoms, in line with a site of Se along the normal, with 1 Se at 1.48 Å. The V and the H are 3.57 Å apart."}]}, {"charge": -1, "method": "HSE06", "net_spin_μB": 1, "structure": "One V lies 0.11 Å along the normal and 0.13 Å sideways from a site of Mo, with 1 H at 2.17 Å, 6 Se at 2.44 (×3), 2.50 (×2) and 3.08 Å and 6 Mo at 3.21 (×2), 3.32 (×2) and 3.43 (×2) Å. One H lies 1.89 Å along the normal and 0.69 Å sideways from a site of Mo, with 1 Se at 1.50 Å and 1 V at 2.17 Å. The V and the H are 2.17 Å apart.", "largest_moments_μB": ["V 1.28", "Mo -0.06", "Mo -0.06", "Mo -0.05", "Mo -0.05"], "Bader_charges_e": ["V +1.32", "H -0.06"], "one_electron_levels_in_the_gap_eV": {"HSE06": ["0.19: up, filled, 64% on Mo, 26% on Se, 10% on V", "0.36: up, filled, 38% on Mo, 29% on Se, 29% on V", "0.08: down, filled, 67% on Mo, 27% on Se, 5% on V", "0.13: down, filled, 59% on Mo, 29% on Se, 10% on V", "0.27: down, filled, 63% on Mo, 29% on Se, 7% on V"], "r²SCAN+rVV10 with spin–orbit coupling": ["0.02: filled", "0.09: filled", "0.14: filled", "0.21: filled", "0.82: filled"]}, "charge_correction_eV": 0.73, "nearest_atoms": ["V 0.00 -0.41 -0.08", "H 0.00 0.41 1.93", "Se 0.00 1.91 1.95", "Se 1.64 -1.25 1.62", "Se -1.64 -1.25 1.62", "Se 0.00 1.56 -1.50", "Se 1.67 -1.23 -1.66", "Se -1.67 -1.23 -1.66", "Mo 1.66 -3.15 -0.03", "Mo -1.67 -3.15 -0.03", "Mo 1.67 2.58 0.10", "Mo -1.68 2.58 0.10", "Mo 3.31 -0.27 0.03", "Mo -3.32 -0.27 0.03", "Se 3.32 1.60 1.70", "Se -3.32 1.60 1.70"], "next_states_found": [{"higher_by_eV": {"HSE06": 0.07}, "net_spin_μB": 1, "structure": "One V lies 0.23 Å sideways from a site of Mo, with 6 Se at 2.42 (×2), 2.48, 2.50 (×2) and 2.53 Å and 6 Mo at 3.11, 3.21 (×2), 3.46 (×2) and 3.67 Å. One H lies 1.25 Å beyond the sheet's outer plane of atoms, in line with a site of Se along the normal, with 1 Se at 1.48 Å. The V and the H are 3.64 Å apart. Its moments are opposed (a broken-symmetry state), so this isn't a true gap between multiplets."}, {"higher_by_eV": {"HSE06": 0.34}, "net_spin_μB": 1, "structure": "One V lies 0.05 Å along the normal from a site of Mo, with 6 Se at 2.46 (×3), 2.47 (×2) and 2.53 Å and 6 Mo at 3.28 (×3), 3.31 (×2) and 3.39 Å. One H lies 1.16 Å beyond the sheet's outer plane of atoms, leaning from its nearest atom, with 1 Se at 1.52 Å. The V and the H are 3.22 Å apart."}]}], "lowest_neutral_shapes_of_the_search": [{"method": "r²SCAN+rVV10, roughly, in the small cell", "above_the_lowest_eV": 0.0, "net_spin_μB": 0, "structure": "One V lies on a site of Mo, with 1 H at 1.75 Å, 6 Se at 2.48 (×2), 2.49, 2.52 (×2) and 2.63 Å and 6 Mo at 3.32 Å. One H lies 1.74 Å along the normal and 0.35 Å sideways from a site of Mo, with 1 Se at 1.69 Å and 1 V at 1.75 Å. The V and the H are 1.75 Å apart."}, {"method": "r²SCAN+rVV10, roughly, in the small cell", "above_the_lowest_eV": 0.01, "net_spin_μB": 0, "structure": "One V lies on a site of Mo, with 1 H at 1.74 Å, 6 Se at 2.48 (×3), 2.51 and 2.58 (×2) Å and 6 Mo at 3.32 Å. One H lies 1.73 Å along the normal and 0.35 Å sideways from a site of Mo, with 1 V at 1.74 Å. The V and the H are 1.74 Å apart."}, {"method": "r²SCAN+rVV10, roughly, in the small cell", "above_the_lowest_eV": 0.01, "net_spin_μB": 0, "structure": "One V lies on a site of Mo, with 1 H at 1.71 Å, 6 Se at 2.48 (×3) and 2.55 (×3) Å and 6 Mo at 3.32 Å. One H lies 1.73 Å along the normal from a site of Mo, with 1 V at 1.71 Å. The V and the H are 1.71 Å apart."}, {"method": "r²SCAN+rVV10, roughly, in the small cell", "above_the_lowest_eV": 0.02, "net_spin_μB": 0, "structure": "One V lies 0.10 Å sideways from a site of Mo, with 6 Se at 2.44, 2.46 (×4) and 2.51 Å and 6 Mo at 3.24 (×2), 3.31 (×2) and 3.46 (×2) Å. One H lies 1.30 Å beyond the sheet's outer plane of atoms, in line with a site of Se along the normal, with 1 Se at 1.48 Å. The V and the H are 3.59 Å apart."}], "the_same_neutral_atoms_as_another_defect": {"lower_by_eV": {"HSE06": 0.71, "r²SCAN+rVV10": 0.72}, "method": "HSE06", "net_spin_μB": 0, "structure": "One V lies on a site of Mo, with 1 H at 1.92 Å, 6 Se at 2.45 (×2) and 2.49 (×4) Å and 6 Mo at 3.29 (×4) and 3.30 (×2) Å. One H lies in the sheet's middle plane, in a hollow, with 2 Mo at 1.88 Å and 1 V at 1.92 Å. The V and the H are 1.92 Å apart."}, "run_times": ["r²SCAN+rVV10 single point in our DFT code (48 atoms): 16 s on 4 vCPUs (AMD EPYC).", "r²SCAN+rVV10 rough relaxations of the search, up to eight in turn, in our DFT code, 20 runs (49 atoms): 291 to 2,310 s each on 4 vCPUs (AMD EPYC, Intel Xeon).", "relaxations with a learned potential, and not DFT (49 atoms): 8 s on one shared H100.", "relaxations with the learned potential PET-MAD, and not DFT (49 atoms): 179 s on 16 vCPUs (AMD EPYC).", "r²SCAN+rVV10 single point in our DFT code, 6 runs (108 to 109 atoms): 43 to 152 s each on 16 vCPUs (AMD EPYC).", "r²SCAN+rVV10 relaxation in our DFT code, 24 runs (109 atoms): 57 to 446 s each on 16 vCPUs (AMD EPYC, Intel Xeon).", "HSE06 single point in our DFT code (108 atoms): 20 s on one H200.", "HSE06 relaxation in our DFT code, 16 runs (109 atoms): 14 to 50 s each on one H200.", "HSE06 relaxation in our DFT code, 2 runs (109 atoms): 19 to 37 s each on one H100.", "r²SCAN+rVV10 search for a lower electronic state in our DFT code, 7 runs (109 atoms): 247 to 753 s each on 16 vCPUs (AMD EPYC, Intel Xeon).", "HSE06 search for a lower electronic state in our DFT code, 5 runs (109 atoms): 65 to 134 s each on one H200.", "HSE06 search for a lower electronic state in our DFT code, 6 runs (109 atoms): 74 to 210 s each on one H100.", "screened hybrid single point in our DFT code (108 atoms): 43 s on one H200.", "screened hybrid single point with a search for a lower electronic state in our DFT code, 2 runs (109 atoms): 165 to 173 s each on one H100.", "rev-vdW-DF2 single point in our DFT code (108 atoms): 37 s on 16 vCPUs (AMD EPYC).", "rev-vdW-DF2 relaxation with a search for a lower electronic state in our DFT code, 5 runs (109 atoms): 115 to 670 s each on 16 vCPUs (AMD EPYC, Intel Xeon).", "r²SCAN+rVV10 spin–orbit single point in our DFT code (108 atoms): 20 s on one H200.", "r²SCAN+rVV10 spin–orbit single point with a search for a lower electronic state in our DFT code, 4 runs (109 atoms): 22 to 46 s each on one H200.", "screened hybrid single point with a search for a lower electronic state in our DFT code, 3 runs (109 atoms): 51 to 180 s each on one H200."]}